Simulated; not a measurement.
{"material": "TaIr on AlGaN₂(000-1)", "family": "contacts to nitride semiconductors", "design": {"semiconductor": "AlGaN2", "face": "(000-1)", "contact": "TaIr"}, "name": "TaIr on AlGaN₂(000-1)", "semiconductor": "AlGaN2", "semiconductor_face": "(000-1)", "contact": "TaIr", "contact_structure": "relaxed from COD 1523600", "contact_space_group": "Pmma", "spin": "none, so any magnetic order is left out", "terminating_element": null, "segregated_element": null, "method": "Periodic cells of alternating semiconductor and contact, each with two interfaces and its own orientation of the contact, which takes the strain. The learned potential PET-MAD chose each cell's endings and arrangement. Our DFT code then relaxed all but the semiconductor's middle in r²SCAN (PAW, 480 eV). A barrier joins r²SCAN's Fermi level to the bulk's HSE06 band edges through the electrostatic potential in that middle, with spin–orbit coupling in the valence edge. It is the named face's, and the interface energy is the mean of that face's and the opposite one's. The interface energy is against the bulk semiconductor and the strained contact, whose strain energy is the learned potential's, at the chemical potentials given, which are in the middle of any range that is left free, and against the pure element for any added atoms. That with no reservoir has each cell at the potentials that favour it least, of those that the two crystals allow with the difference between the two mixed elements held as given. A relaxation has settled once its forces are under 0.12 eV/Å and the next step promises under 0.03 eV, or once they are under 0.35 eV/Å and two steps have gained under 0.03 eV.", "check_against_measurements": {"summary": "This method failed its comparison with measurements on such contacts. Against published electron barriers of 13 contacts on GaN and AlN, it was 1.16 eV off (root mean square), though studies of n-type and p-type layers differ by more than that among themselves. Within one study, the difference between two contacts was 1.00 eV off, which is worse than the 0.42 eV of predicting none. AlGaN₂, BN, most compounds and interface energies are unchecked. That comparison came before the search was made to favour stoichiometric faces, and a rerun of most of its cases was still worse than predicting none. The calculated gaps of GaN and AlN are 3.15 and 5.61 eV, against a measured 3.43 (Liu et al., MRS Proceedings) and 6.02 (Physical Review B 82, 075208, 2010). So these values are this method's, and aren't known to be a real contact's.", "properties": {}}, "notes": ["with one cell, the barrier is that of the arrangement found, and another search could give a different one", "across this face the ordered alloy is a stack of pure planes, and each face is tried with only three of its four endings, so which parent compound's layer the contact meets, and a surplus of up to a plane, needn't be a preference", "on this polar face the barrier is rough, as the potential's slope in the semiconductor's middle is followed in a straight line to the face", "every interface is clean and at 0 K; the search lets the outer 3 to 4 Å of each crystal mix, which for a reactive metal can take up most or all of the contact, as that may be only 11 Å thick", "the search is short and can miss the lowest arrangement, and the barriers have no image lowering or band bending", "the k-mesh is shifted to leave out the zone's centre, so states at a band's very edge aren't sampled; a negative barrier means that the Fermi level lies in the band, and its size is rough", "VASP supplied the band edges' small steps from the k-mesh to the true extrema, and the spin–orbit shift", "the two mixed elements' chemical potentials differ as the energies of formation of AlN and GaN do, or as nearly as the contact allows", "in choosing the cells, any more or less N than a stoichiometric face has was priced at whichever end of the semiconductor's range of chemical potentials favours it least", "AlGaN₂ is an ordered crystal, which stands for the alloy with equal parts", "the search could add or remove outer atoms, so the element that meets the contact needn't be the one that usually ends this face"], "electron_barrier_eV": 1.62, "hole_barrier_eV": 2.56, "hse06_band_gap_eV": 4.18, "interface_energy_J_per_m2": 1.51, "interface_energy_with_no_reservoir_J_per_m2": 1.92, "values_are": "means over the cells", "cells_without_a_result": 0, "barrier_standard_error_eV": 0.27, "barrier_standard_error_is": "from the 0.27 eV by which such a contact's cells usually scatter", "chemical_potentials_against_the_elements_eV": {"Al": -2.6, "Ga": -0.65, "N": -0.65, "Ta": -0.64, "Ir": -0.64}, "cells": [{"contact_face": "(100)", "contact_strains_percent": [-2.2, -4.8], "area_angstrom2": 25.7, "formula": "Al12Ga12Ir20N26Ta20", "electron_barrier_eV": 1.62, "hole_barrier_eV": 2.56, "interface_energy_J_per_m2": 1.51, "rough_electron_barrier_at_the_opposite_face_eV": 2.07, "k_mesh": [6, 6, 1], "largest_force_eV_per_angstrom": 0.129, "relaxation_settled": true, "thickest_mixed_layer_angstrom": 0.0, "contact_atoms": 40, "contact_atoms_over_3.6_angstrom_from_the_semiconductors": 31, "structure_from_the_learned_potential": {"lattice_angstrom": [[4.718, 2.724, 0.0], [-4.718, 2.724, 0.0], [-1.669, 0.248, 45.429]], "species": ["Ta", "Ta", "Ir", "Ir", "Ir", "Ir", "Ta", "Ta", "N", "N", "Ga", "Ga", "Ga", "N", "N", "N", "Al", "Al", "Al", "N", "N", "N", "Ga", "Ga", "Ga", "N", "N", "N", "Al", "Al", "Al", "N", "N", "N", "Ga", "Ga", "Ga", "N", "N", "N", "Al", "Al", "Al", "N", "N", "N", "Ga", "Ga", "Ga", "N", "N", "N", "Al", "Al", "Al", "N", "N", "N", "Ta", "Ta", "Ir", "Ir", "Ir", "Ir", "Ta", "Ta", "Ta", "Ta", "Ir", "Ir", "Ir", "Ir", "Ta", "Ta", "Ta", "Ta", "Ir", "Ir", "Ta", "Ta", "Ir", "Ir", "Ir", "Ir", "Ta", "Ta", "Ta", "Ta", "Ir", "Ir"], "cartesian_positions_angstrom": [[1.66, 3.848, -13.409], [4.035, 2.474, -13.405], [-0.702, 2.464, -13.388], [1.68, 1.141, -13.325], [3.143, 3.678, -11.107], [0.78, 5.026, -11.123], [0.762, 2.301, -10.924], [-1.587, 3.672, -10.907], [0.022, 3.719, -9.72], [1.546, 0.939, -9.704], [0.01, 3.647, -7.806], [-3.155, 3.62, -7.794], [-1.575, 0.897, -8.193], [-1.565, 2.67, -7.294], [1.617, 2.745, -7.279], [-0.054, 5.478, -7.27], [-1.57, 2.697, -5.386], [-0.024, 0.012, -5.373], [1.596, 2.736, -5.378], [-3.144, 3.629, -4.832], [-1.575, 0.909, -4.783], [-0.001, 3.629, -4.83], [-3.145, 3.632, -2.846], [-1.573, 0.908, -2.846], [0.0, 3.632, -2.846], [-1.573, 2.724, -2.178], [0.0, 0.0, -2.178], [1.573, 2.724, -2.178], [-1.573, 2.724, -0.286], [0.0, 0.0, -0.286], [1.573, 2.724, -0.286], [-3.145, 3.632, 0.286], [-1.573, 0.908, 0.286], [0.0, 3.632, 0.286], [-3.145, 3.632, 2.252], [-1.573, 0.908, 2.252], [0.0, 3.632, 2.252], [-1.573, 2.724, 2.919], [0.0, 0.0, 2.919], [1.573, 2.724, 2.919], [-1.57, 2.724, 4.799], [0.001, 0.002, 4.814], [1.575, 2.725, 4.799], [-3.137, 3.635, 5.392], [-1.581, 0.913, 5.397], [0.002, 3.625, 5.392], [-1.6, 0.925, 7.349], [-3.122, 3.64, 7.339], [0.006, 3.61, 7.339], [-0.007, 0.006, 7.936], [-1.561, 2.735, 8.071], [1.57, 2.71, 8.07], [-0.013, 0.009, 9.764], [-1.525, 2.778, 9.978], [1.552, 2.659, 9.976], [-3.197, 3.532, 10.516], [0.062, 3.728, 10.514], [-1.573, 0.908, 10.469], [-3.526, 2.031, 12.248], [-1.182, 0.683, 12.492], [-1.064, 3.376, 13.044], [1.263, 1.956, 13.041], [0.092, -0.062, 14.802], [-2.305, 1.319, 14.787], [0.137, 2.622, 15.359], [2.506, 1.277, 15.359], [0.591, 5.094, 17.35], [2.952, 3.732, 17.326], [0.64, 2.35, 17.934], [-1.722, 3.707, 17.933], [-2.906, 1.678, 19.8], [-0.549, 0.318, 19.799], [-0.538, 3.042, 20.323], [1.82, 1.679, 20.324], [-4.096, 2.471, 22.323], [-1.737, 1.109, 22.326], [0.64, 2.481, 22.72], [-1.719, 3.843, 22.719], [-0.834, 2.653, 24.985], [1.525, 1.29, 24.985], [-3.174, 1.322, 24.871], [-0.815, -0.04, 24.869], [0.032, 1.426, 27.31], [-2.327, 2.789, 27.318], [0.043, 4.169, 27.295], [2.402, 2.807, 27.295], [-1.452, 1.575, 29.68], [-3.814, 2.938, 29.677], [0.895, 2.916, 29.662], [-1.46, 4.286, 29.662]]}, "structure_relaxed_in_r2scan": {"lattice_angstrom": [[4.718, 2.724, 0.0], [-4.718, 2.724, 0.0], [-1.661, 0.082, 45.391]], "species": ["Ta", "Ta", "Ir", "Ir", "Ir", "Ir", "Ta", "Ta", "N", "N", "Ga", "Ga", "Ga", "N", "N", "N", "Al", "Al", "Al", "N", "N", "N", "Ga", "Ga", "Ga", "N", "N", "N", "Al", "Al", "Al", "N", "N", "N", "Ga", "Ga", "Ga", "N", "N", "N", "Al", "Al", "Al", "N", "N", "N", "Ga", "Ga", "Ga", "N", "N", "N", "Al", "Al", "Al", "N", "N", "N", "Ta", "Ta", "Ir", "Ir", "Ir", "Ir", "Ta", "Ta", "Ta", "Ta", "Ir", "Ir", "Ir", "Ir", "Ta", "Ta", "Ta", "Ta", "Ir", "Ir", "Ta", "Ta", "Ir", "Ir", "Ir", "Ir", "Ta", "Ta", "Ta", "Ta", "Ir", "Ir"], "cartesian_positions_angstrom": [[1.736, 3.959, -13.457], [4.101, 2.591, -13.443], [-0.635, 2.578, -13.361], [1.752, 1.258, -13.291], [3.136, 3.651, -11.109], [0.784, 4.996, -11.191], [0.734, 2.266, -10.91], [-1.595, 3.676, -10.889], [0.026, 3.699, -9.739], [1.54, 0.909, -9.72], [0.008, 3.642, -7.818], [-3.153, 3.621, -7.806], [-1.574, 0.897, -8.205], [-1.567, 2.675, -7.286], [1.614, 2.744, -7.277], [-0.049, 5.472, -7.27], [-1.571, 2.697, -5.391], [-0.024, 0.01, -5.381], [1.594, 2.734, -5.387], [-3.145, 3.629, -4.819], [-1.574, 0.908, -4.78], [-0.0, 3.63, -4.817], [-3.145, 3.632, -2.846], [-1.573, 0.908, -2.846], [0.0, 3.632, -2.846], [-1.573, 2.724, -2.178], [0.0, 0.0, -2.178], [1.573, 2.724, -2.178], [-1.573, 2.724, -0.286], [0.0, 0.0, -0.286], [1.573, 2.724, -0.286], [-3.145, 3.632, 0.286], [-1.573, 0.908, 0.286], [0.0, 3.632, 0.286], [-3.145, 3.632, 2.252], [-1.573, 0.908, 2.252], [0.0, 3.632, 2.252], [-1.573, 2.724, 2.919], [0.0, 0.0, 2.919], [1.573, 2.724, 2.919], [-1.581, 2.728, 4.806], [-0.01, 0.003, 4.821], [1.563, 2.726, 4.806], [-3.148, 3.638, 5.386], [-1.592, 0.917, 5.385], [-0.008, 3.628, 5.386], [-1.62, 0.931, 7.344], [-3.143, 3.643, 7.347], [-0.014, 3.618, 7.347], [-0.031, 0.013, 7.923], [-1.581, 2.736, 8.05], [1.554, 2.718, 8.049], [-0.073, 0.037, 9.766], [-1.562, 2.78, 9.974], [1.525, 2.675, 9.971], [-3.232, 3.545, 10.48], [0.028, 3.741, 10.48], [-1.61, 0.922, 10.473], [-3.632, 2.074, 12.195], [-1.268, 0.724, 12.546], [-1.185, 3.45, 13.082], [1.126, 1.995, 13.082], [-0.016, -0.009, 14.82], [-2.426, 1.381, 14.824], [0.014, 2.668, 15.384], [2.401, 1.354, 15.391], [0.707, 5.031, 17.321], [3.07, 3.675, 17.312], [0.766, 2.269, 17.897], [-1.588, 3.643, 17.905], [-2.789, 1.581, 19.766], [-0.424, 0.224, 19.779], [-0.422, 2.968, 20.255], [1.943, 1.616, 20.253], [-3.971, 2.521, 22.326], [-1.613, 1.158, 22.344], [0.775, 2.525, 22.636], [-1.581, 3.89, 22.633], [-0.741, 2.62, 24.902], [1.616, 1.252, 24.895], [-3.084, 1.286, 24.85], [-0.725, -0.073, 24.846], [0.109, 1.399, 27.242], [-2.249, 2.76, 27.244], [0.109, 4.126, 27.259], [2.468, 2.764, 27.258], [-1.36, 1.538, 29.61], [-3.723, 2.907, 29.596], [0.98, 2.877, 29.605], [-1.378, 4.239, 29.623]]}}], "notes_on_the_results": {"notes": ["the search could add or remove atoms at the chemical potentials given, as if from a reservoir, and the interface energy includes what that gained; had the two crystals been their only source, with pure elements left over or the alloy's proportions shifted, the same cells would give 1.92 J/m², or less if those elements reacted in turn"]}, "run_times": ["structure search with the learned potential PET-MAD (90 atoms): 632 s on 16 vCPUs (AMD EPYC).", "r²SCAN relaxation in our DFT code (90 atoms): 334 s on 16 vCPUs (Intel Xeon).", "r²SCAN single point in our DFT code (90 atoms): 635 s on 16 vCPUs (AMD EPYC)."]}